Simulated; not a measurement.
{"formula": "TlMgRuF6", "space_group": "Cm", "property": "magnetic ordering temperature, exchange couplings and magnons", "method": {"name": "r²SCAN fit to collinear orders' energies, with a classical Monte Carlo", "program": "The DFT code and UppASD 6.0.2", "known_error": "On insulators in our tests, it came within a quarter of the measured ordering temperature for 8 of 17, and was mostly too high."}, "notes": ["These values belong to the calculated collinear order, which may well not be the real one, and another order would have others.", "The couplings are from the energies of collinear orders, with the relaxed crystal held. 19 runs were made, in cells of up to 72 atoms. The k-meshes have 16 to 32 points.", "The model leaves out anisotropy, which can hold a collinear order against a small gain.", "The Curie–Weiss temperature is much rougher than an ordering temperature, and can have the wrong sign where couplings compete.", "A coupling's neighbours are the number of such pairs that an atom of its first site has, on average.", "With the same couplings, quantum spins S would have mean-field and Curie–Weiss temperatures (S + 1)/S times as large as these classical ones.", "An element's sites are numbered as they come in the structure.", "The values leave out spin–orbit coupling.", "The remaining notes are on the crystal's structure and ground state.", "The magnetic orders were compared without spin–orbit coupling, which is strong on Ru, and can change which is lowest.", "r²SCAN can choose the wrong magnetic order, or give one to a crystal that really has none."], "caution": "Some of these results are doubtful; see the notes after them.", "structure": {"cell": {"a": 12.689, "b": 7.314, "c": 7.341, "beta": 124.93}, "sites": [["Tl", "2a", 0, 0, 0], ["Tl", "2a", 0.1469, 0, 0.6513], ["Mg", "4b", 0.3222, 0.25, 0.4031], ["Ru", "2a", 0.5723, 0, 0.4066], ["Ru", "2a", 0.5719, 0, 0.9062], ["F", "2a", 0.2604, 0, 0.3618], ["F", "2a", 0.4926, 0, 0.0727], ["F", "2a", 0.6516, 0, 0.74], ["F", "2a", 0.884, 0, 0.4626], ["F", "4b", 0.1862, 0.2909, 0.087], ["F", "4b", 0.1989, 0.3047, 0.4838], ["F", "4b", 0.4496, 0.1981, 0.3347], ["F", "4b", 0.4547, 0.2066, 0.7239]], "relaxed_in": "r²SCAN", "starting_structure": "a calculated one from the Alexandria database"}, "values": {"neel_temperature_K": null, "mean_field_temperature_K": null, "curie_weiss_temperature_K": 9.9, "model_keeps_the_order": false, "magnon_bandwidth_meV": null, "mean_spins_with_what_they_induce_μB": {"Ru2": 1.0, "Ru1": 1.0}, "chief_couplings": [{"pair": "Ru2–Ru1", "distance_Å": 3.67, "neighbours": 1, "spins": "parallel", "J_meV": 1.5}, {"pair": "Ru2–Ru1", "distance_Å": 3.67, "neighbours": 1, "spins": "opposed", "J_meV": 1.42}, {"pair": "Ru2–Ru1", "distance_Å": 6.36, "neighbours": 4, "spins": "half opposed", "J_meV": 0.03}, {"pair": "Ru2–Ru2", "distance_Å": 7.34, "neighbours": 2, "spins": "opposed", "J_meV": -0.55}, {"pair": "Ru1–Ru1", "distance_Å": 7.34, "neighbours": 2, "spins": "opposed", "J_meV": 0.08}]}, "ground_state": {"method": "r²SCAN", "program": "dft", "energy_above_hull_meV_per_atom": 41, "magnetic_order": "antiferromagnetic", "kind_of_order_is_decided_in_this_method": false}, "notes_on_the_results": {"notes": ["They are fitted to E = −Σ J e·e over pairs of unit vectors, so a positive J favours parallel spins. There are 12 couplings, out to 7.4 Å, which take in those of longer bonds. Of the couplings, 6 are too small to tell from none, and taken as none. The fit misses the energies by 0.02 meV per spin, where those energies span 3.1 meV per spin. One of the orders lies 1.0 meV per spin below the calculated order.", "All of one atom's couplings add up to: Ru2 +1.18, Ru1 −0.08 meV. In such a sum each counts as positive where it favours this order. In the model, parallel spins lie 1.0 meV per spin below this order, with the structure held.", "Cooled in UppASD, the model ends in another collinear order, 1.0 meV per spin below this order. That gain is 78.5% of the cooled state's energy. In that state the Ru2–Ru1 pairs at 3.67 Å that are opposed in this order have a mean cosine of +1.00, and the Ru2–Ru2 pairs at 7.34 Å that are opposed in this order have a mean cosine of +1.00.", "In a classical Monte Carlo (UppASD) the cooled state orders at 2.2 K, against 10 K in mean field. Since that state isn't the collinear order that was calculated, neither of its temperatures is given as a value.", "The remaining notes are on the crystal's structure and ground state.", "The crystal's relaxation began in space group Imma with 18 atoms in the primitive cell, and didn't keep that symmetry.", "The magnetic order is undecided, since a start with parallel spins from this structure ends lower.", "Relaxed from the crystal's structure, a start with parallel spins ends as low or lower, so the magnetic order is in doubt.", "Without a U, the gap in r²SCAN of a compound with moments on an open d shell can be several times too narrow."]}, "run_times": {"this_property": ["r²SCAN single point, 19 runs (spin-polarised): from 27 s (36 atoms, 32 k-points) to 2.5 min (72 atoms, 16 k-points) on 16 vCPUs (Intel Xeon), summing to 18 min.", "UppASD, classical Heisenberg Monte Carlo temperature scan with the model's ground state (4 spins and 16 couplings per cell, supercells of some thousands of spins): 20 s on 16 vCPUs (Intel Xeon).", "Together these used 4.8 vCPU-hours."]}}